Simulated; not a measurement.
{"formula": "Ca3Ge2Si2", "space_group": "Immm", "property": "optical response and colour of a metal", "method": {"name": "r²SCAN", "program": "dft", "known_error": "In our tests on 21 metals, its reflectance near 633 nm missed the measured one by 4 percentage points in the median, but by 19 to 28 in copper, TiN and AuAl₂, and in an earlier test by 38 in VN."}, "notes": ["The spectrum is that of independent particles, without local fields or spin–orbit coupling. The free electrons' damping isn't calculated, but taken as 0.1 eV. The transitions between bands are smeared by 0.1 eV, and their lifetimes, which would smooth peaks and dips, are left out.", "A reflectance is a flat surface's at normal incidence, and the colour is that of its mirror reflection in daylight. They and ε are means over polarisations. The film is free-standing and has that mean ε, and the sunlight is AM1.5G. The sphere is far smaller than the wavelength, and a value for a range is a mean over photon energy. The dip is the lowest clear local minimum from 390 to 750 nm, and its place is only rough.", "The lowest plasmon is taken as the first energy at which ε₁ rises through zero with an ε₂ under 2, or under 5 if that zero is sharp. The strongest peak of energy loss can lie far higher. Over 8 eV ε₁ often grazes zero, so the plasmon can be many eV wide, and another zero could have counted. Its energy hasn't been tested against measurement."], "values": {"unscreened_plasma_energy_of_free_electrons_eV": 3.64, "least_unscreened_plasma_energy_over_polarisations_eV": 2.99, "polarisation_of_plasmon_and_onset": "along a", "lowest_plasmon_eV": 13.74, "interband_onset_eV": null, "reflectance_percent": {"450 nm": 36, "550 nm": 29, "633 nm": 28, "650 nm": 28}, "permittivity_at_633_nm": {"ε1": 4.2, "ε2": 6.0}, "dip_in_reflectance": {"wavelength_nm": 620, "reflectance_percent": 28}, "interband_ε2": {"0.5 eV": 21, "0.75 eV": 26, "1 eV": 19, "1.25 eV": 9.9, "1.5 eV": 7.4, "2 eV": 5.7, "3 eV": 15, "5 eV": 7.6}, "colour_CIELAB": {"L*": 61, "a*": 2, "b*": -9, "C*": 10}, "sunlight_absorbed_by_an_opaque_piece_percent": 56, "daylight_through_a_10_nm_film_percent": 51, "width_of_hyperbolic_range_eV": 0.0, "absorption_of_a_small_sphere_in_water_um2_per_um3": {"400 to 700 nm": 10, "700 to 1350 nm": 13}, "mean_interband_ε2_from_800_to_2500_nm": 17}, "structure": {"cell": {"a": 3.937, "b": 4.513, "c": 18.009}, "sites": [["Ca", "2a", 0, 0, 0], ["Ca", "4j", 0.5, 0, 0.1826], ["Ge", "4j", 0.5, 0, 0.3533], ["Si", "4i", 0, 0, 0.4343]], "relaxed_in": "r²SCAN", "starting_structure": "a calculated one from the Open Quantum Materials Database"}, "ground_state": {"method": "r²SCAN", "program": "dft", "energy_above_hull_meV_per_atom": 46, "magnetic_order": "none"}, "notes_on_the_results": {"notes": ["The free electrons' plasma energy is 3.64 eV (4.6 along a, 3.0 along b and 3.0 along c). The plasmon is given for light polarised along a, where the crystal conducts best. That polarisation's ε₁ first rises through zero at 1.48 eV, but with an ε₂ of 6.4 that is too damped to count as a plasmon. The lowest zero that is sharp, or has little loss, is the plasmon at 13.74 eV.", "Up to 8 eV, the mean ε₂ of the transitions between bands has local peaks of 28 at 0.8 eV and 19 at 3.2 eV. For light polarised along a, the ε₂ of the transitions between bands is already over 1 at 0.3 eV, the lowest energy that is looked at, so no onset is given. A clear window, in which it stays under 1 just above the plasmon, is looked for only where the plasmon lies under 5 eV.", "At 633 nm, by axis, ε is 6.4 + 4.9i along a, 4.5 + 3.6i along b and 1.6 + 9.4i along c. Depending on the polarisation, it reflects 26% along a, 20% along b and 38% along c, a contrast of 18 points.", "Between 0.5 and 5 eV, a small sphere of it in water absorbs with its most prominent peak at 1.42 eV, where its cross-section for each volume is 22 μm² per μm³ and ε is −2.4 + 4.4i for the polarisation that absorbs most. By 5 eV that cross-section has risen further, to 68. The sphere's plasmon needs ε₁ near −3.5 and a small ε₂.", "From 3.29 eV to 4.85 eV, ε₁ is negative for one polarisation and positive for another, and that is the widest of several such stretches. But to count as hyperbolic it has to be larger in size than ε₂ in both, and no such range is 0.05 eV wide. Within that stretch it comes nearest at 3.96 eV, where ε is −6.2 + 14i along a, 5.5 + 12i along b and −1.7 + 12i along c.", "The remaining notes are on the crystal's structure and ground state.", "Another structure of this formula, one from Alexandria in space group C2/m, lies 6 meV per atom below the crystal."]}, "run_times": {"this_property": ["r²SCAN single point with independent-particle optics (7 atoms, 400 k-points, 96 bands, k·p interpolation between the k-points): 94 s on 4 vCPUs (Intel Xeon)."]}}